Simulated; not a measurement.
{"formula": "Fe6ZnGe", "space_group": "P-6m2", "property": "magnetic ground state among collinear orders", "method": {"name": "r²SCAN", "program": "dft", "known_error": "On metals of V to Ni other than oxides and halides in our tests, it told rightly whether a magnet has a net moment or is an antiferromagnet in 82 of 96, made strong magnets' net moments 14% too large on average, and gave moments to 13 of 22 that have no magnetic order. Its competing phases and elements may have used any of our builds. Put on one zero, their energies agreed within 0.13 meV per atom in nine of ten, but about one magnetic run in fifty ended in another state."}, "notes": ["The moments are spins alone, and a site's is that within a sphere whose radius is about 0.4 of its atom's shortest bond.", "A label such as Fe1 counts that element's sites, in the structure's order.", "Moments that are too large can reverse the polarisation's sign, as they do in iron.", "r²SCAN puts the magnetic metals Cr, Fe and Co too low in energy beside many of their compounds, so one that has been made can seem unstable, most of all where that element is among its competing phases.", "In our tests r²SCAN made most magnetic metals' net moments too large, a few by over half. A weak moment can be several times too large, and even a large one may not be real."], "caution": "Some of these results are doubtful; see the notes after them.", "structure": {"cell": {"a": 5.168, "c": 4.216}, "sites": [["Fe", "3j", 0.5067, 0.4933, 0], ["Fe", "3k", 0.8268, 0.1732, 0.5], ["Zn", "1a", 0, 0, 0], ["Ge", "1d", "1/3", "2/3", 0.5]], "relaxed_in": "r²SCAN", "starting_structure": "a calculated one from the Alexandria database"}, "values": {"magnetic_order": "ferromagnetic", "kind_of_order_is_decided_in_this_method": true, "net_moment_μB_per_formula_unit": 15.13, "magnetisation_T": 1.81, "site_moments_μB": {"Fe1": 2.67, "Fe2": 2.66, "Zn": -0.11, "Ge": -0.15}, "spin_polarisation_at_fermi_level_percent": -15, "list_of_orders": [{"order": "parallel spins", "energy_meV_per_magnetic_atom": 0}, {"order": "spins opposed in none of the Fe1–Fe1 pairs at 2.48 Å, none of the Fe1–Fe2 pairs at 2.55 Å and 2/3 of the Fe2–Fe2 pairs at 2.69 Å", "energy_meV_per_magnetic_atom": 59}, {"order": "spins opposed in none of the Fe1–Fe1 pairs at 2.48 Å, half of the Fe1–Fe2 pairs at 2.55 Å and none of the Fe2–Fe2 pairs at 2.69 Å", "energy_meV_per_magnetic_atom": 140}]}, "ground_state": {"method": "r²SCAN", "program": "dft", "energy_above_hull_meV_per_atom": 45}, "notes_on_the_results": {"notes": ["By their coarse meshes of k-points, the list's energies can be several meV off.", "The polarisation is averaged over about 0.1 eV, and is negative since it favours the minority spin.", "This is the lowest state found from ten collinear starts. The list's distances and energies, per Fe, are from rougher runs with fewer k-points, on the structure relaxed from parallel spins. With the two compared states relaxed and with the full k-points, the best other state lies 55 meV per Fe higher. The list leaves out further states, from +212 up."]}}